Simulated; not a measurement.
{"formula": "K2CaP4O12", "space_group": "I-4", "property": "electric field gradients and quadrupole couplings", "method": {"name": "r²SCAN", "program": "dft", "known_error": "In our tests on 74 crystals, 83 quadrupole couplings of various elements lay typically 10% from the measured ones, and within 25% four times in five, though small ones can be far off."}, "notes": ["The gradients are for atoms at rest. Vzz is the tensor's principal value of largest size. A coupling is the size of eQVzz/h, for the isotope's tabulated quadrupole moment Q (Stone, IAEA, INDC(NDS)-0833, 2021). A site's number counts its element's sites in the structure's order.", "The remaining notes are on the crystal's structure and ground state.", "The gap in r²SCAN is typically 20 to 30% too narrow, by our tests."], "structure": {"cell": {"a": 7.352, "c": 9.881}, "sites": [["K", "4e", 0, 0, 0.1726], ["Ca", "2c", 0, 0.5, 0.25], ["P", "8g", 0.1627, 0.2168, 0.5347], ["O", "8g", 0.0513, 0.8056, 0.5701], ["O", "8g", 0.1112, 0.6943, 0.0398], ["O", "8g", 0.1793, 0.7423, 0.3349]], "relaxed_in": "r²SCAN", "starting_structure": "a guess, made by putting other elements into another crystal's structure, and relaxing or resizing it with learned potentials"}, "values": {"sites": {"K": {"Vzz_1e21_V_per_m2": -2.6, "asymmetry": 0.02, "Vzz_axis": "at right angles to c", "isotope": "39K", "quadrupole_coupling_size_MHz": 3.79, "highest_NQR_line_MHz": 1.9}, "Ca": {"Vzz_1e21_V_per_m2": 1.17, "asymmetry": 0.0, "isotope": "43Ca", "quadrupole_coupling_size_MHz": 1.16, "highest_NQR_line_MHz": 0.248}, "P": {"Vzz_1e21_V_per_m2": -8.2, "asymmetry": 0.59}, "O1": {"Vzz_1e21_V_per_m2": 12.6, "asymmetry": 0.48, "isotope": "17O", "quadrupole_coupling_size_MHz": 7.82, "highest_NQR_line_MHz": 2.25}, "O2": {"Vzz_1e21_V_per_m2": 7.68, "asymmetry": 0.19, "isotope": "17O", "quadrupole_coupling_size_MHz": 4.75, "highest_NQR_line_MHz": 1.42}, "O3": {"Vzz_1e21_V_per_m2": 8.21, "asymmetry": 0.12, "isotope": "17O", "quadrupole_coupling_size_MHz": 5.08, "highest_NQR_line_MHz": 1.52}}}, "ground_state": {"method": "r²SCAN", "program": "dft", "energy_above_hull_meV_per_atom": 0, "magnetic_order": "none"}, "notes_on_the_results": {"notes": ["Among the atoms of K, Vzz lies along 2 different directions."]}, "run_times": {"this_property": ["r²SCAN single point with electric field gradients (19 atoms, 144 k-points): 24 s on 4 vCPUs (Intel Xeon)."]}}